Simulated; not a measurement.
{"formula": "Tl3Pu2VS6", "space_group": "C2/m", "property": "Bader charges", "method": {"name": "r²SCAN, with Bader's analysis of the density", "program": "our DFT code", "known_error": "In our tests on over 100 crystals, our DFT code's and VASP's mean charges of an element differed by 0.01 e in the median, and by about 0.3 e at most, in perchlorates, where our DFT code's match a calculation with all the electrons."}, "notes": ["A Bader charge is not an oxidation state: in a salt it's usually smaller, and in an alloy it also counts how the atoms share the space.", "Our own script averages the atoms' charges, and gives any maximum of the density on a bond between two like atoms of a non-metal or metalloid to those atoms.", "Electrons between the atoms, as in an electride, count as an atom's unless the density has a maximum there.", "The values leave out spin–orbit coupling.", "The remaining notes are on the crystal's structure and ground state.", "A partly filled 5f shell has several states in r²SCAN, and a calculation can end in one that is up to 0.1 eV per atom above the lowest, with another gap and another ranking of the magnetic orders.", "r²SCAN puts the filled 5f levels of plutonium too high and the empty ones too low, which can close a gap, and then makes its magnetic order unreliable.", "r²SCAN can give a metal moments that are too large, or that the real one lacks, and can choose the wrong order."], "caution": "The crystal's structure or ground state is in some doubt; see the notes after the results.", "values": {"mean_charges_e": {"Tl": 0.6, "Pu": 1.82, "V": 1.49, "S": -1.15}, "mean_basin_volumes_Å3": {"Tl": 29.5, "Pu": 20.2, "V": 11.0, "S": 27.0}}, "structure": {"cell": {"a": 6.843, "b": 11.877, "c": 7.784, "beta": 107.45}, "sites": [["Tl", "2a", 0, 0, 0], ["Tl", "4g", 0, 0.3283, 0], ["Pu", "4h", 0, 0.1656, 0.5], ["V", "2d", 0, 0.5, 0.5], ["S", "4i", 0.2555, 0, 0.7023], ["S", "8j", 0.2167, 0.3479, 0.6883]], "relaxed_in": "r²SCAN", "starting_structure": "a calculated one from the Alexandria database"}, "ground_state": {"method": "r²SCAN", "program": "our DFT code", "energy_above_hull_meV_per_atom": 43, "magnetic_order": "ferromagnetic", "kind_of_order_is_decided_in_this_method": false}, "notes_on_the_results": {"notes": ["The remaining notes are on the crystal's structure and ground state.", "The ground state's moments on plutonium are the spins alone, without the orbital moments that spin–orbit coupling brings. The real moments on plutonium, and their order, may be quite different, or they may vanish.", "The magnetic order is undecided, since the lowest states are too close to rank with confidence.", "The ground state's bands, in r²SCAN, touch or overlap only slightly, and that functional can close a real gap.", "Spin–orbit coupling takes the ground state's density of states at the Fermi level from 0.12 to 0.44 per eV per atom."]}, "run_times": {"this_property": ["Our DFT code, r²SCAN single point with Bader charges (12 atoms, 360 k-points, spin-polarised): 2.1 min on 16 vCPUs (Intel Xeon)."]}}